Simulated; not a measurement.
{"formula": "MgZnSe2", "space_group": "Pna2_1", "property": "doping limits", "method": {"name": "r²SCAN+rVV10 supercells of the charged native defects, at one k-point, corrected for their size, and set against HSE06's band edges", "program": "VASP 6.6.1, with our DFT code for the band edges and the permittivity, and pydefect 0.10.1 for the correction", "known_error": "Where two crystals' limits differed by 0.75 eV or more, the one with the lower value had reached the higher measured carrier density in 26 of 26 p-type pairs, mostly against three oxides, and 36 of 47 n-type ones, and in wide gaps the limits can be too hopeful by 0.7 eV or more."}, "notes": ["The limits are from vacancies of Mg, Zn and Se; interstitial Mg, Zn and Se; the antisites Se on Mg, Se on Zn, Mg on Se and Zn on Se. Net charges are in brackets, with any spin. With its electrons paired, each is taken at its usual charges, or, if it has none, at growing charges of both signs, up to one that is too great for it, and beyond 4 only as far as its ions' full charges lead. Unpaired electrons are tried where one of those states has a level for them. A listed state needn't be the defect's stable one anywhere in the gap, and at a high charge may include carriers that the host traps beside it. The supercell has 48 atoms, and its images lie 9.7 Å apart. There, at one mean-value k-point, away from Γ, VASP relaxed 80 defect structures with PBEsol, and then, with r²SCAN+rVV10, each defect's best at each charge that it held. A relaxation stops, often at its first step in the second functional, once it is predicted to gain under 4 meV more in the first or 8 meV in the second, and that gain is counted. One that runs out of steps may have up to 50 meV left. The size correction (after Kumagai and Oba) uses a static permittivity of 7.7 to 8.1 by axis.", "A limit is the Fermi level at which the first of these native defects costs nothing, and says nothing of whether a dopant dissolves or is shallow.", "The remaining notes are on the crystal's structure and ground state.", "The gap in r²SCAN+rVV10 is typically 20 to 30% too narrow, by our tests."], "values": {"host_band_gap_eV": 3.12, "p_type_limit_above_valence_band_eV": -0.02, "n_type_limit_below_conduction_band_eV": 0.08, "growth_for_these_limits": "the best for each doping"}, "structure": {"cell": {"a": 7.081, "b": 8.201, "c": 6.677}, "sites": [["Mg", "4a", 0.0867, 0.1235, 0], ["Zn", "4a", 0.0802, 0.6258, 0.0021], ["Se", "4a", 0.0743, 0.6182, 0.3691], ["Se", "4a", 0.0912, 0.1324, 0.3847]], "relaxed_in": "r²SCAN+rVV10", "starting_structure": "a calculated one from the Alexandria database"}, "ground_state": {"method": "r²SCAN+rVV10", "program": "our DFT code", "energy_above_hull_meV_per_atom": 24, "magnetic_order": "none"}, "notes_on_the_results": {"notes": ["Aligned by the mean electrostatic potential, HSE06's valence-band top lies 0.33 eV below r²SCAN+rVV10's, and its conduction-band bottom 0.15 eV above r²SCAN+rVV10's, whose gap is 2.64 eV with the supercell's settings. The chemical potentials are bounded by the crystal's competing phases, calculated in our DFT code with r²SCAN+rVV10 at 0 K. Any lower form of its own formula is ignored. These energies put the crystal 24 meV per atom above its competing phases of other formulas, which is within the functional's error, so it is taken as level with them, which narrows the chemical potentials' range or fixes them.", "p-type limit: −0.02 eV, counted from the valence-band top into the gap, and so inside the band. Only with the Fermi level there would interstitial Mg (2+) cost nothing. In a gap this wide, the error in that edge leaves it open whether p-type doping is hindered. This is with chemical potentials, counted from the elements at 0 K, of −2.88 eV for Mg, −1.59 eV for Zn and −0.07 eV for Se, in equilibrium with solid MgSe from the Materials Project, solid ZnSe from the Materials Project and solid MgSe₂ from the Materials Project.", "In that growth, with the Fermi level at the valence-band top, the formation energies, in the order in which the donors would pin it, are 0.04 eV for interstitial Mg (2+), 0.47 eV for Se on Mg (2+), 0.53 eV for interstitial Zn (2+), 0.65 eV for Se on Zn (2+), 0.78 eV for the Se vacancy (2+), 1.91 eV for Zn on Se (4+), 2.22 eV for Mg on Se (4+), 0.84 eV for Se on Mg (+, spin 1/2), 0.98 eV for Se on Zn (+, spin 1/2), 3.17 eV for Mg on Se (3+, spin 1/2), 3.58 eV for Zn on Se (3+, spin 1/2), 3.01 eV for Zn on Se (2+), 3.60 eV for Mg on Se (2+), 2.08 eV for interstitial Zn (+, spin 1/2), 2.73 eV for the Se vacancy (+, spin 1/2), 2.81 eV for interstitial Mg (+, spin 1/2), 4.56 eV for Zn on Se (+, spin 1/2) and 5.73 eV for Mg on Se (+, spin 1/2). Where a defect costs more at a greater charge, by these energies it never takes that charge with the Fermi level in the gap. Interstitial Mg (2+) has 6 Se at 2.67 to 2.93 Å, 1 Zn at 2.84 Å and 2 Mg at 2.92 to 2.99 Å.", "n-type limit: 0.08 eV, counted from the conduction-band bottom into the gap. With the Fermi level there, the Mg vacancy (2−) costs nothing. The mean of this limit and that from DD-RSH-CAM's edge is too near zero to tell whether n-type doping is hindered. This is with chemical potentials, counted from the elements at 0 K, of −1.29 eV for Mg, 0.00 eV for Zn and −1.66 eV for Se, in equilibrium with elemental Zn, solid MgSe from the Materials Project and solid ZnSe from the Materials Project.", "In that growth, with the Fermi level at the conduction-band bottom, the formation energies, in the order in which the acceptors would pin it, are −0.17 eV for the Mg vacancy (2−), −0.08 eV for the Zn vacancy (2−), 3.63 eV for Se on Mg (4−), 3.11 eV for Se on Mg (3−, spin 1/2), 2.19 eV for the Se vacancy (2−), 3.30 eV for the Se vacancy (3−, spin 1/2), 2.39 eV for interstitial Se (2−), 5.20 eV for Zn on Se (4−), 2.69 eV for Se on Mg (2−), 4.17 eV for Zn on Se (3−, spin 1/2), 6.27 eV for Mg on Se (4−), 3.21 eV for Zn on Se (2−), 1.67 eV for the Mg vacancy (−, spin 1/2), 1.80 eV for the Zn vacancy (−, spin 1/2), 5.49 eV for Mg on Se (3−, spin 1/2), 4.22 eV for Mg on Se (2−), 2.21 eV for the Se vacancy (−, spin 1/2), 2.93 eV for Zn on Se (−, spin 1/2), 3.36 eV for interstitial Se (−, spin 1/2), 3.65 eV for Se on Mg (−, spin 1/2) and 3.84 eV for Mg on Se (−, spin 1/2). Where a defect costs more at a greater charge, by these energies it never takes that charge with the Fermi level in the gap. For a lower form of Se on Mg (4−) there is only a rough estimate from PBEsol, by which it would pin the Fermi level later. Around the Mg vacancy (2−), its 4 nearest Se (at first 2.56 Å away) move about 0.15 Å inwards.", "HSE06 often falls short in a gap this wide. DD-RSH-CAM, a hybrid whose exact exchange follows the crystal's screening in r²SCAN, puts the band edges 3.9 eV apart, by our DFT code and without spin–orbit coupling. With its edges in place of HSE06's, the same defects would give a p-type limit of 0.40 eV and an n-type limit of 0.45 eV. In our tests on four oxides and nitrides, published n-type limits lay within about 0.2 eV of DD-RSH-CAM's, and three p-type ones between the two hybrids'.", "Se on Mg (4+), Se on Mg (3+), Se on Zn (4+) and Se on Zn (3+) are left out, since each doesn't hold that charge here, and takes electrons from the valence band or from distant atoms. Whether a defect holds a charge was tested only in PBEsol or r²SCAN, so a state that is left out might be held with the Fermi level between r²SCAN's band edge and HSE06's. The p-type limit lies beyond r²SCAN's own band edge, so such a state could pin the Fermi level sooner."]}, "run_times": {"this_property": ["Our DFT code, r²SCAN single point, 2 runs (16 atoms): 19 s (36 k-points) and 34 s (96 k-points) on 4 vCPUs (AMD EPYC).", "Our DFT code, r²SCAN single point with band energies (16 atoms, 36 k-points, bands at 72 k-points): 19 s on 16 vCPUs (AMD EPYC).", "Our DFT code, r²SCAN single point with band energies (16 atoms, 36 k-points, bands at 5 k-points): 22 s on 4 vCPUs (AMD EPYC).", "Our DFT code, HSE06 single point (16 atoms, 36 k-points): 2.2 min on 16 vCPUs (AMD EPYC).", "Our DFT code, r²SCAN single point with band energies (16 atoms, 54 k-points, bands at 4 k-points): 27 s on 4 vCPUs (AMD EPYC).", "Our DFT code, r²SCAN DFPT Γ-point phonons, permittivity and Born charges with their ground state (16 atoms, 48 k-points, further k-points of its own for the field's response): 2.1 min on 16 vCPUs (AMD EPYC).", "pydefect, finite-size charge corrections, 119 runs: 1 to 5 s each on 4 vCPUs, summing to 6.3 min.", "Our DFT code, r²SCAN DFPT permittivity and Born charges with their ground state (16 atoms, 48 k-points, further k-points of its own for the field's response): 79 s on 16 vCPUs (AMD EPYC).", "Our DFT code, RPA@r²SCAN dielectric matrix at one q-point with its ground state (16 atoms, 2 k-points, 1,617 empty bands, 150 eV screening cutoff): 50 s on 16 vCPUs (AMD EPYC).", "Our DFT code, DD-RSH-CAM single point (16 atoms, 36 k-points): 2.3 min on 16 vCPUs (AMD EPYC).", "Its runs, timed or not, include those on the perfect crystal, and any on an element, but not those behind its hull of competing phases."]}}